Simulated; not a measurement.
{"formula": "Ni2PdSe2", "space_group": "I4/mmm", "property": "band gap", "method": {"name": "HSE06, without phonons or spin–orbit coupling", "program": "dft", "known_error": "In our tests HSE06 left no gap in two magnets that are measured to have one of about 1 eV or more."}, "notes": ["The calculation keeps the crystal's symmetry, so it could miss a gap that needs orbitals or charges to order, or atoms to pair."], "caution": "The crystal's structure or ground state is in some doubt; see the notes after the results.", "structure": {"cell": {"a": 10.486, "c": 5.692}, "sites": [["Ni", "16k", 0.1527, 0.6527, 0.25], ["Pd", "2a", 0, 0, 0], ["Pd", "2b", 0, 0, 0.5], ["Pd", "4c", 0, 0.5, 0], ["Se", "8h", 0.3296, 0.3296, 0], ["Se", "8i", 0.246, 0, 0]], "relaxed_in": "r²SCAN", "starting_structure": "a calculated one from the Materials Project"}, "values": {"band_gap_eV": 0.0, "sizes_of_the_largest_moments_within_atomic_spheres_μB": {"Ni": 1.09}}, "ground_state": {"method": "r²SCAN", "program": "dft", "energy_above_hull_meV_per_atom": 19, "band_gap_eV": 0.0, "magnetic_order": "antiferromagnetic", "kind_of_order_is_decided_in_this_method": false}, "notes_on_the_results": {"notes": ["The remaining notes are on the crystal's structure and ground state.", "The magnetic order is undecided, since the lowest states are too close to rank with confidence. DFT often gives a metal weak moments that the real one lacks, so this one's may not be real."]}, "run_times": {"this_property": ["HSE06 single point with band energies, 2 runs (40 atoms, 8 k-points, bands at 7 k-points, spin-polarised): 44 to 48 min each on 32 vCPUs (AMD EPYC).", "PBEsol+U single point, 6 runs (40 atoms, 4 k-points, spin-polarised): 30 to 96 s each on 4 vCPUs (AMD EPYC), summing to 5.7 min.", "PBEsol+U search for the lowest filling of the orbitals (40 atoms, 4 k-points, spin-polarised, light settings): 4.2 min on 16 vCPUs (AMD EPYC).", "Together these used 51 vCPU-hours."]}}